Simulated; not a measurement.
{"formula": "YIrAl5", "space_group": "P4/mmm", "property": "electron–phonon coupling and superconductivity", "method": {"name": "Harmonic phonons and their coupling to the electrons by linear response in PBEsol, with spin–orbit coupling, and then the isotropic Eliashberg equations, with an assumed μ* of 0.13, the conventional value (arXiv:cond-mat/9604124), which we take at the phonons' root mean square energy", "program": "dft", "known_error": "In our tests on 11 heavy superconductors it gave 0.4 to 3.4 times the measured transition temperatures, and typically 0.8 times."}, "notes": ["The mesh of phonons stands for a supercell 13 Å wide. The electrons' smearing of 0.4 eV, with which the phonons were calculated, can hide a weak charge-density wave. For the sums over the Fermi surface, the phonons and their coupling were interpolated onto a much denser mesh.", "A transition temperature of zero means that none was found down to 0.1 K.", "It's in PBEsol since we don't run r²SCAN's linear response with spin–orbit coupling."], "caution": "Some of these results are doubtful; see the notes after them.", "values": {"electron_phonon_coupling_lambda": 0.25, "lambda_by_the_element_that_moves": {"Y": 0.04, "Ir": 0.06, "Al": 0.15}, "three_lowest_branches_share_of_lambda_percent": 26, "most_strongly_coupled_share_of_the_zone_that_gives_half_of_lambda_percent": 44, "superconducting_temperature_K": 0.0, "superconducting_temperature_at_other_mu_star_K": {"0.10": 0, "0.16": 0}, "superconducting_temperature_anisotropic_K": 0.0, "sommerfeld_coefficient_with_phonon_enhancement_mJ_per_K2_per_mol_of_formula_units": 5.2, "states_of_both_spins_at_fermi_level_per_eV_per_atom": 0.25, "plasma_energy_eV": 4.6, "root_mean_square_fermi_speed_1e6_m_per_s": 0.75, "coupling_weighted_logarithmic_mean_phonon_energy_meV": 21, "coupling_weighted_root_mean_square_phonon_energy_meV": 25, "lambda_times_mean_square_phonon_energy_meV2": 160, "phonon_energy_below_which_half_of_lambda_lies_meV": 21, "highest_phonon_energy_meV": 50}, "structure": {"cell": {"a": 4.282, "c": 6.9}, "sites": [["Y", "1a", 0, 0, 0], ["Ir", "1b", 0, 0, 0.5], ["Al", "1c", 0.5, 0.5, 0], ["Al", "4i", 0, 0.5, 0.3061]], "relaxed_in": "r²SCAN", "starting_structure": "a calculated one from the Alexandria database"}, "ground_state": {"method": "r²SCAN", "program": "dft", "energy_above_hull_meV_per_atom": 25, "magnetic_order": "none"}, "notes_on_the_results": {"notes": ["The values aren't for the structure given, but for the one to which it relaxes again in PBEsol without spin–orbit coupling, where its volume is 1.2% smaller.", "With an eighth of the points on the mesh for the Fermi surface, λ comes out within 1%. The full mesh's density of states is within 3% of the converged one. The phonons' own mesh wasn't refined. At q = (0.5, 0, 0), q = (0.5, 0, 0.5), q = (0.5, 0.5, 0) and q = (0.5, 0.5, 0.5) in the reciprocal axes of the cell that is given, where a distortion would double the primitive cell, the phonons are merely interpolated, so an instability there could be missed."]}, "run_times": {"this_property": ["PBEsol single point, 2 runs (7 atoms): 5 s (72 k-points) and 10 s (640 k-points) on 4 vCPUs (Intel Xeon).", "PBEsol relaxation (7 atoms, 294 k-points, 5 steps): 16 s on 4 vCPUs (Intel Xeon).", "PBEsol+SOC DFPT electron–phonon coupling with its ground state, Boltzmann resistivity and Eliashberg equations (7 atoms, 486 k-points, 18-point q-mesh, 9,216-point fine k- and q-mesh): 15 min on 60 vCPUs (Intel Xeon).", "Together these used 15 vCPU-hours."]}}